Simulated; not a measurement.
{"formula": "K2LiLuSb2", "space_group": "Ibam", "property": "refractive index and optical absorption", "method": {"name": "r²SCAN+rVV10 by independent particles, moved to HSE06's gap, without excitons, local fields, phonons or spin–orbit coupling", "program": "dft", "known_error": "In our tests on 54 crystals with direct gaps over 1.2 eV, it missed the refractive index measured below the gap by 3% on average, while Abbe numbers were about a quarter too high, and absorption near the edge was often only half the measured."}, "notes": ["If p, d or f levels of Sb form a band edge, spin–orbit coupling mixes them, which can brighten a weak or forbidden transition, though not one that parity forbids, and can shrink the spread between polarisations.", "The onsets share the error of HSE06's gap. In our tests on 150 semiconductors to which it gave 1 to 4 eV, HSE06 missed the measured gap by 0.3 eV on average, and was up to about 1 eV too narrow in ionic ones.", "Coordinates of k are in the reciprocal axes of the conventional cell.", "The remaining notes are on the crystal's structure and ground state.", "The gap in r²SCAN+rVV10 is typically 20 to 30% too narrow, by our tests."], "caution": "Some of these results are doubtful; see the notes after them.", "values": {"refractive_index_at_long_wavelengths": 2.54, "electronic_permittivity": 6.46, "refractive_index_at_589_nm": 3.01, "refractive_index_at_589_nm_by_polarisation": {"along a": 3.0, "along b": 2.82, "along c": 3.19}, "birefringence_at_long_wavelengths": 0.157, "birefringence_at_589_nm": 0.373, "abbe_number": null, "onset_of_direct_absorption_at_1_per_μm_eV": 2.25, "onset_above_band_gap_eV": 0.59, "onset_of_direct_absorption_at_10_per_μm_eV": 2.48, "direct_absorption_at_589_nm_per_μm": 0.46, "efficiency_of_an_ideal_solar_cell_0.5_μm_thick_by_direct_absorption_percent": 17.2}, "structure": {"cell": {"a": 7.036, "b": 15.982, "c": 7.116}, "sites": [["K", "8j", 0.2201, 0.1769, 0], ["Li", "4a", 0, 0, 0.25], ["Lu", "4b", 0.5, 0, 0.25], ["Sb", "8j", 0.2452, 0.4006, 0]], "relaxed_in": "r²SCAN+rVV10", "starting_structure": "a guess, made by putting other elements into another crystal's structure, and relaxing or resizing it with learned potentials"}, "ground_state": {"method": "r²SCAN+rVV10", "program": "dft", "energy_above_hull_meV_per_atom": 11, "magnetic_order": "none"}, "notes_on_the_results": {"notes": ["Every transition is moved up by 0.31 eV, which makes the least direct gap 1.71 eV, as in HSE06. The band gap in HSE06 is 1.67 eV, and without phonons nothing is absorbed between the two.", "The transition across r²SCAN+rVV10's least direct gap, at a point near k = (0.5, 0, 0), is weak: its Kane energy 2|p|²/m is 0.13 eV, as a mean over polarisations (0.00 along a, 0.38 along b and 0.00 along c). The first transition at that point whose mean Kane energy is 1 eV or more lies 0.73 eV higher.", "Direct absorption that is under 1 per μm, but can still matter in a thick piece, begins at the least direct gap of 1.71 eV.", "Some polarisation reaches 1 per μm at 1.74 eV, but from 1.84 to 2.20 eV none does, and only at 2.47 eV do they all. By axis, it is first reached at 2.21 eV along a, 1.74 eV along b and 2.38 eV along c. In between, the strongest absorption falls back to 0.60 per μm, at 2.13 eV.", "Up to 9 eV, the mean ε₂, smoothed by 0.1 eV, has peaks of 8.8 at 3.6 eV, 11 at 4.6 eV and 5.7 at 6.1 eV.", "Light of 589 nm lies above the direct gap, so the index there is the real part of a complex one, which we haven't tested and which can change fast with the wavelength. The mean index rises by 0.6512 from 656 to 486 nm, for an Abbe number of 3.1, which doesn't count, since the crystal absorbs at or near those wavelengths.", "Sunlight (AM1.5G) offers 23.5 mA/cm² above the band gap of 1.67 eV, of which a film 500 nm thick on a mirror, with no reflection at its front, absorbs 13.8. With only the radiative loss of a perfect absorber with that gap, a film's efficiency would be 17.2%.", "A weaker band lies below the main absorption, and the onset at 1 per μm may be either's.", "The remaining notes are on the crystal's structure and ground state.", "The crystal lies 11 meV per atom above another structure of this formula, one from our own calculations in space group P-4m2."]}, "run_times": {"this_property": ["HSE06 single point with band energies (12 atoms, 48 k-points, bands at 3 k-points): 55 s on 16 vCPUs (Intel Xeon).", "r²SCAN+rVV10 single point with independent-particle optics (12 atoms, 48 k-points, 155 bands, k·p interpolation between the k-points): 2.1 min on 4 vCPUs (Intel Xeon).", "r²SCAN+rVV10 single point with independent-particle optics (12 atoms, 48 k-points, 1 k-point for the optics, 31 empty bands): 57 s on 4 vCPUs (Intel Xeon).", "Together these used 27 vCPU-minutes."]}}